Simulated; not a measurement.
{"material": "amorphous SiO₂/largely crystalline HfO₂ with an oxide layer of 75% Sr and 25% Nd", "family": "dipole layers between amorphous silica and largely crystalline hafnia", "design": {"dopant": "Nd", "codopant": "Sr", "share": 75}, "added_cations_1e14_per_cm2": {"Nd": 1.81, "Sr": 5.44}, "method": "Learned potentials made this structure. NEP89 quenched the two films, and PET-MAD relaxed them, and then, with every mass set to 25 u, melted the middle of the stack at 5000 K, held it at 3200 K for 4.5 ps, cooled it to 1400 K in 9 ps and then to 100 K, and relaxed it. r²SCAN in our DFT code at 500 eV (PAW, Γ point, dipole correction) then relaxed it for up to 12 steps, towards 0.12 eV/Å. Atoms tagged 0 stayed where the potentials put them, and those tagged 2 moved as one body. The undoped stacks' and crystalline oxides' values were calculated beforehand in our DFT code, with the same PAW files. A threshold shift is the vacuum step of a blank, which is the same stack with a layer of HfO₂, less this stack's. The learned potential is poor for open 4f shells, so it melted La in place of Nd, and only the DFT relaxation tells the two apart. There Nd is trivalent, with its 4f electrons held in the core, so their levels are left out of the gap.", "check_against_measurements": "This method missed its check: for six elements, differences between mean shifts were 0.32 V off, where 0.25 was allowed and predicting no change gives 0.44. That supports a large change's direction, and not its size. The other quantities are unchecked. No measured shift was compared for Nd. Measured with Sr alone, in other stacks: the most negative of five caps of unknown dose (Kirsch et al., Applied Physics Letters, 2008), whose shifts were 0.25 to 0.6 V in size (Sivasubramani et al., VLSI Symposium 2007).", "limits": "There is no silicon channel, gate metal or fixed charge, and the layer was put at the interface by hand. The potentials have no explicit long-range electrostatics. PET-MAD's energies favour large dipoles more than r²SCAN's do, so it probably exaggerates differences between layers. The slab's free faces can set its gap. The melt's height is fixed by an assumed volume for each oxide, which the added thickness mostly repeats.", "note": "This is one small glass. Its step scatters from glass to glass by 0.6 to 1.2 V, depending on the layer, so only the mean of many is a prediction. A state's shares are as our DFT code divides it among the atoms, and another division would give other shares.", "caution": "Some of these results are doubtful; see the notes after them.", "zero_of_the_shifts": "The blank only adds HfO₂ to HfO₂, which should shift nothing, yet its vacuum step lies 0.26 ± 0.05 V from that of the stack with no layer, for an unknown cause. So the zero of these shifts is unsure by about that much, and those from the blank were mostly more negative than the measured ones.", "threshold_shift_of_all_cells_V": {"mean": -0.955, "standard_error": 0.083, "cells": 128, "mean_from_the_stack_with_no_layer": -0.69}, "r2SCAN": {"vacuum_step_hafnia_less_silica_eV": -0.117, "slab_gap_eV": 4.059, "highest_filled_state_shares": {"Si": 0.01, "O": 0.94, "Hf": 0.03, "Sr": 0.01, "Nd": 0.0}, "lowest_empty_state_shares": {"Si": 0.16, "O": 0.67, "Hf": 0.07, "Sr": 0.07, "Nd": 0.03}, "threshold_shift_V": -1.276, "largest_force_left_eV_per_angstrom": 0.088, "dopants": {"Nd": {"effective_coordination_number": 5.44, "oxygen_bond_angstrom": 2.36, "share_of_its_oxygens_on_Si": 0.25, "share_of_its_oxygens_on_Hf": 0.62}, "Sr": {"effective_coordination_number": 5.67, "oxygen_bond_angstrom": 2.559, "share_of_its_oxygens_on_Si": 0.39, "share_of_its_oxygens_on_Hf": 0.68}}, "Si_O_Si_bridges": 43, "oxygens_on_one_Si": 10, "O_O_bonds": 0}, "structure_from_the_learned_potentials": {"cell_angstrom": [10.5, 10.5, 29.0], "elements": "Si O O O O O O O O O Si Si O Si O O O O O Si O O Si Si Si O O Si O O O O O Si Si Si Si O O O Si O Si O O Si O Si O O O O O O O Si Si O O Si O Si Si O O Si O O O O O Si Hf Hf O Hf Hf O O O Hf O Hf O O O O O O O O O O O Hf Hf O O O O O O O O O O O Hf O O O Hf O Hf Hf O Hf O O Hf O Hf Hf O O Hf O O Hf O O Hf Hf O Hf O O O Hf O Hf O O Hf O Sr Sr O O O O Nd Sr O O Sr Sr O O Nd Sr", "tags": "01001000000011111010000110011010001111010101011010101011001001100001111011121212221222222221112211222112122112121211121212221112211121211112122111111111111111111", "positions_angstrom": [[1.001, 0.464, 6.198], [0.591, 9.302, 10.119], [0.733, 9.462, 5.572], [10.414, 1.648, 5.857], [2.907, 9.85, 15.08], [9.079, 9.995, 8.536], [3.467, 5.588, 7.411], [7.79, 6.24, 5.21], [2.524, 7.428, 5.585], [0.857, 7.606, 7.523], [3.625, 1.691, 6.662], [9.263, 5.832, 5.793], [4.775, 3.205, 14.639], [4.209, 9.034, 14.542], [6.435, 0.698, 11.89], [6.2, 3.186, 12.299], [8.321, 7.072, 10.508], [1.061, 4.887, 7.76], [1.722, 8.274, 12.365], [0.24, 6.236, 8.153], [2.949, 3.075, 7.149], [9.174, 3.035, 7.89], [0.988, 7.881, 5.921], [6.474, 2.153, 11.078], [2.455, 4.258, 11.284], [4.939, 6.402, 5.262], [7.831, 2.153, 5.832], [0.424, 1.672, 11.483], [0.044, 6.14, 9.744], [4.55, 7.909, 7.342], [5.194, 2.07, 10.022], [6.599, 3.22, 7.89], [0.977, 0.293, 7.804], [2.572, 4.368, 8.023], [4.711, 3.011, 13.065], [0.053, 10.454, 9.1], [9.171, 5.72, 10.532], [7.234, 9.219, 10.4], [10.41, 6.859, 5.201], [6.269, 7.409, 12.217], [3.802, 6.824, 6.377], [7.755, 2.369, 10.148], [9.294, 2.764, 6.266], [8.224, 4.754, 9.622], [5.089, 1.95, 5.994], [6.894, 7.687, 10.808], [2.779, 4.255, 9.654], [7.906, 3.385, 8.867], [1.341, 3.066, 11.585], [3.947, 0.714, 7.896], [4.545, 9.481, 12.951], [9.305, 6.053, 7.417], [0.035, 1.353, 9.939], [6.349, 5.993, 7.372], [2.084, 5.718, 11.878], [4.844, 0.232, 11.998], [7.565, 9.588, 8.866], [6.233, 4.165, 5.436], [1.168, 0.35, 12.08], [6.339, 5.727, 5.766], [6.504, 0.295, 8.64], [4.996, 0.682, 9.16], [0.604, 9.299, 11.8], [2.498, 0.951, 5.75], [7.126, 8.416, 7.847], [6.422, 2.822, 6.303], [9.533, 4.225, 5.541], [9.409, 5.321, 12.048], [5.715, 7.2, 9.687], [4.125, 1.512, 12.656], [4.437, 10.224, 10.443], [5.906, 7.376, 8.078], [1.681, 3.266, 19.556], [8.752, 3.175, 19.658], [10.407, 0.078, 15.399], [8.772, 7.084, 23.371], [5.382, 8.508, 19.512], [1.769, 8.339, 21.786], [6.467, 6.808, 20.022], [1.772, 0.364, 21.981], [3.521, 9.751, 22.27], [5.271, 8.339, 21.788], [7.716, 6.165, 18.638], [0.024, 5.935, 23.794], [3.521, 3.128, 23.741], [8.772, 5.612, 21.985], [0.021, 8.374, 23.743], [5.27, 3.088, 21.785], [7.017, 3.127, 23.74], [7.021, 8.377, 23.746], [3.523, 0.688, 23.795], [10.357, 2.11, 18.897], [3.319, 4.498, 20.16], [5.427, 9.375, 15.499], [3.522, 4.499, 22.27], [0.021, 9.749, 22.273], [1.853, 4.189, 17.835], [2.924, 1.63, 19.4], [0.022, 3.126, 23.739], [7.02, 0.687, 23.799], [1.772, 3.089, 21.785], [7.037, 9.592, 20.246], [0.057, 4.396, 20.194], [3.522, 5.937, 23.797], [7.3, 1.841, 19.46], [8.77, 8.339, 21.788], [5.273, 0.363, 21.981], [9.864, 1.302, 16.904], [8.685, 4.396, 18.019], [5.27, 5.613, 21.981], [1.448, 0.651, 17.355], [7.021, 9.75, 22.274], [7.083, 8.208, 18.059], [1.773, 7.084, 23.368], [5.356, 1.542, 19.43], [4.132, 6.929, 19.1], [7.113, 9.773, 16.663], [8.77, 0.363, 21.985], [9.492, 7.17, 18.87], [5.272, 1.834, 23.368], [5.027, 3.103, 18.301], [8.771, 1.835, 23.37], [5.271, 7.084, 23.37], [7.02, 5.938, 23.795], [7.876, 1.229, 16.142], [1.308, 9.389, 16.119], [5.436, 10.448, 18.278], [0.022, 0.687, 23.795], [1.772, 1.836, 23.368], [8.954, 10.117, 17.881], [0.132, 9.743, 20.123], [1.878, 10.329, 19.204], [7.02, 4.5, 22.27], [3.57, 9.561, 20.114], [0.022, 4.5, 22.269], [10.406, 2.957, 15.958], [7.097, 4.499, 20.09], [1.41, 5.023, 14.612], [8.821, 8.982, 19.465], [1.774, 5.614, 21.978], [1.906, 6.758, 13.808], [3.517, 8.378, 23.74], [8.77, 3.088, 21.786], [5.109, 5.166, 19.352], [9.641, 1.945, 12.406], [1.782, 6.872, 19.712], [6.846, 3.63, 16.257], [1.758, 8.698, 17.993], [9.697, 8.984, 12.477], [3.719, 7.47, 14.259], [8.058, 8.885, 15.276], [10.085, 3.825, 13.703], [3.858, 7.556, 11.364], [8.796, 5.158, 15.118], [3.791, 3.978, 12.154], [3.05, 2.509, 16.478], [8.568, 0.168, 13.727], [0.819, 7.588, 15.268], [6.114, 5.49, 17.635], [0.059, 5.26, 16.663], [8.321, 7.135, 13.701]]}, "structure_after_r2SCAN": {"cell_angstrom": [10.5, 10.5, 29.0], "elements": "Si O O O O O O O O O Si Si O Si O O O O O Si O O Si Si Si O O Si O O O O O Si Si Si Si O O O Si O Si O O Si O Si O O O O O O O Si Si O O Si O Si Si O O Si O O O O O Si Hf Hf O Hf Hf O O O Hf O Hf O O O O O O O O O O O Hf Hf O O O O O O O O O O O Hf O O O Hf O Hf Hf O Hf O O Hf O Hf Hf O O Hf O O Hf O O Hf Hf O Hf O O O Hf O Hf O O Hf O Sr Sr O O O O Nd Sr O O Sr Sr O O Nd Sr", "tags": "01001000000011111010000110011010001111010101011010101011001001100001111011121212221222222221112211222112122112121211121212221112211121211112122111111111111111111", "positions_angstrom": [[1.001, 0.464, 6.198], [0.607, 9.283, 10.051], [0.733, 9.462, 5.572], [10.414, 1.648, 5.857], [2.588, 9.683, 14.783], [9.079, 9.995, 8.536], [3.467, 5.588, 7.411], [7.79, 6.24, 5.21], [2.524, 7.428, 5.585], [0.857, 7.606, 7.523], [3.625, 1.691, 6.662], [9.263, 5.832, 5.793], [4.578, 3.196, 14.529], [3.962, 8.93, 14.38], [6.319, 0.663, 11.82], [6.128, 3.133, 12.276], [8.281, 7.062, 10.432], [1.061, 4.887, 7.76], [1.65, 8.201, 12.251], [0.24, 6.236, 8.153], [2.949, 3.075, 7.149], [9.174, 3.035, 7.89], [0.988, 7.881, 5.921], [6.4, 2.127, 11.033], [2.387, 4.211, 11.236], [4.939, 6.402, 5.262], [7.831, 2.153, 5.832], [0.385, 1.637, 11.463], [0.055, 6.18, 9.735], [4.55, 7.909, 7.342], [5.145, 2.074, 9.965], [6.599, 3.22, 7.89], [0.977, 0.293, 7.804], [2.572, 4.368, 8.023], [4.607, 2.964, 12.971], [0.051, 10.45, 9.085], [9.186, 5.754, 10.516], [7.218, 9.214, 10.394], [10.41, 6.859, 5.201], [6.249, 7.384, 12.189], [3.802, 6.824, 6.377], [7.704, 2.364, 10.139], [9.294, 2.764, 6.266], [8.272, 4.728, 9.64], [5.089, 1.95, 5.994], [6.87, 7.681, 10.787], [2.752, 4.208, 9.626], [7.906, 3.385, 8.867], [1.288, 3.032, 11.569], [3.947, 0.714, 7.896], [4.396, 9.401, 12.818], [9.305, 6.053, 7.417], [0.008, 1.347, 9.911], [6.349, 5.993, 7.372], [2.008, 5.666, 11.8], [4.728, 0.178, 11.922], [7.565, 9.588, 8.866], [6.233, 4.165, 5.436], [1.141, 0.318, 12.032], [6.339, 5.727, 5.766], [6.504, 0.295, 8.64], [4.986, 0.666, 9.139], [0.572, 9.273, 11.724], [2.498, 0.951, 5.75], [7.126, 8.416, 7.847], [6.422, 2.822, 6.303], [9.533, 4.225, 5.541], [9.467, 5.403, 12.028], [5.691, 7.192, 9.673], [4.02, 1.469, 12.568], [4.38, 10.199, 10.36], [5.906, 7.376, 8.078], [1.355, 3.362, 19.247], [8.429, 3.246, 19.31], [10.134, 0.083, 15.112], [8.441, 7.198, 23.0], [5.062, 8.604, 19.16], [1.437, 8.452, 21.416], [6.136, 6.898, 19.674], [1.441, 0.478, 21.611], [3.19, 9.864, 21.9], [4.94, 8.452, 21.418], [7.399, 6.24, 18.306], [-0.307, 6.048, 23.424], [3.19, 3.242, 23.371], [8.44, 5.726, 21.614], [-0.31, 8.488, 23.373], [4.938, 3.202, 21.415], [6.686, 3.24, 23.37], [6.69, 8.491, 23.376], [3.191, 0.801, 23.424], [10.075, 2.176, 18.592], [2.998, 4.609, 19.813], [5.113, 9.334, 15.372], [3.19, 4.613, 21.9], [-0.31, 9.863, 21.902], [1.538, 4.408, 17.59], [2.587, 1.734, 19.056], [-0.309, 3.24, 23.369], [6.689, 0.801, 23.429], [1.441, 3.203, 21.415], [6.718, 9.7, 19.879], [-0.281, 4.503, 19.831], [3.191, 6.051, 23.427], [6.949, 1.962, 19.07], [8.439, 8.453, 21.418], [4.942, 0.477, 21.61], [9.61, 1.324, 16.612], [8.393, 4.47, 17.679], [4.939, 5.727, 21.611], [1.168, 0.668, 17.024], [6.69, 9.863, 21.904], [6.808, 8.284, 17.75], [1.442, 7.198, 22.998], [4.995, 1.637, 19.074], [3.824, 7.029, 18.707], [6.823, 9.876, 16.407], [8.439, 0.476, 21.615], [9.209, 7.226, 18.448], [4.941, 1.948, 22.998], [4.676, 3.219, 17.969], [8.44, 1.949, 23.0], [4.94, 7.198, 23.0], [6.688, 6.052, 23.424], [7.639, 1.305, 15.81], [0.992, 9.369, 15.852], [5.134, 10.553, 17.922], [-0.309, 0.801, 23.425], [1.441, 1.95, 22.998], [8.656, 10.2, 17.591], [-0.21, 9.834, 19.772], [1.555, 10.413, 18.888], [6.689, 4.614, 21.9], [3.275, 9.691, 19.751], [-0.309, 4.614, 21.899], [10.284, 2.985, 15.756], [6.795, 4.6, 19.72], [1.264, 4.923, 14.47], [8.503, 9.022, 19.142], [1.443, 5.728, 21.608], [1.712, 6.676, 13.687], [3.186, 8.492, 23.37], [8.439, 3.202, 21.416], [4.786, 5.267, 18.987], [9.574, 1.922, 12.332], [1.47, 6.895, 19.335], [6.571, 3.654, 16.007], [1.437, 8.748, 17.721], [9.638, 8.987, 12.343], [3.555, 7.343, 14.095], [7.746, 8.961, 15.023], [9.931, 3.791, 13.595], [3.827, 7.409, 11.366], [8.572, 5.083, 14.866], [3.764, 3.958, 12.03], [2.609, 2.784, 16.115], [8.34, 0.149, 13.465], [0.49, 7.492, 15.065], [5.828, 5.587, 17.276], [-0.254, 5.324, 16.462], [8.295, 7.152, 13.64]]}, "notes_on_the_results": {"known_limit": "Where our DFT code holds a lanthanide's 4f shell in the core, it uses pslibrary's PAW files with an added f projector. That projector was set by agreement with VASP, so a repeat in VASP isn't wholly independent. "}, "run_times": ["melt and quench of 2 cells with the learned potential PET-MAD, 64 runs (161 atoms): 1,930 to 5,712 s each on 4 vCPUs (AMD EPYC, Intel Xeon).", "r²SCAN relaxation in our DFT code, 128 runs (161 atoms): 146 to 1,354 s each on 16 vCPUs (AMD EPYC, Intel Xeon).", "HSE06 single point in our DFT code, 4 runs (161 atoms): 535 to 1,103 s each on 16 vCPUs (AMD EPYC, Intel Xeon)."]}